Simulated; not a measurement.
{"formula": "Ti5RuPd4", "space_group": "P4/mmm", "property": "orbital make-up of the electronic states", "method": {"name": "r²SCAN, with Löwdin's projections of the states", "program": "our DFT code", "known_error": "In our tests on 61 crystals, our DFT code and VASP agreed within 0.05 eV on a centre and 1 point on a share nine times in ten, but another choice of orbitals often changes a share by 10 to 60% of itself, and typically moves a centre by 0.1 eV, or by 0.3 for an early metal's d and 0.7 for a metal's p."}, "notes": ["Our DFT code projects the states on free atoms' orbitals, made orthogonal by Löwdin's method, and our own script averages over energy, so counts and shares are approximate.", "A shell's centre is the mean energy of the middle 80% of its filled states, over all its element's atoms, and its marks are the means around their 10% and 90% points. Its count includes its share of the bonds, so a formally empty shell has one too.", "Energies are from the Fermi level, and states are counted down to −12 eV, or −17 for Ti 3d. A shell may have gaps between its marks, so its centre is a mean and needn't be a level. Weight in a distant band can pull a mark far out, and the centre too.", "Densities of states are of both spins, and are converged to about 5%, except beside narrow peaks and in dips. Those at the Fermi level are averaged over about 0.1 eV, so beside a steep edge they take in its tail.", "The rest of the states lies in shells that aren't named, such as most elements' outer s, or in no orbital, as between the atoms. Most metals' empty p shells aren't projected on, so their neighbours' counts and shares take in part of that weight.", "The remaining notes are on the crystal's structure and ground state.", "r²SCAN can give a metal moments that are too large, or that the real one lacks, and can choose the wrong order."], "caution": "The crystal's structure or ground state is in some doubt; see the notes after the results.", "structure": {"cell": {"a": 2.968, "c": 17.553}, "sites": [["Ti", "1a", 0, 0, 0], ["Ti", "2g", 0, 0, 0.2061], ["Ti", "2g", 0, 0, 0.4113], ["Ru", "1d", 0.5, 0.5, 0.5], ["Pd", "2h", 0.5, 0.5, 0.1009], ["Pd", "2h", 0.5, 0.5, 0.3131]], "relaxed_in": "r²SCAN", "starting_structure": "a calculated one from the Alexandria database"}, "values": {"filled_shells": {"Ti 3d": {"electrons_per_atom": 2.8, "centre_eV": -2.17, "lower_mark_eV": -4.8, "upper_mark_eV": -0.3}, "Ru 4d": {"electrons_per_atom": 7.4, "centre_eV": -3.33, "lower_mark_eV": -4.9, "upper_mark_eV": -1.9}, "Pd 4d": {"electrons_per_atom": 9.2, "centre_eV": -3.92, "lower_mark_eV": -5.0, "upper_mark_eV": -2.4}}, "states_at_the_fermi_level_per_eV_per_atom": 0.79, "mean_states_per_eV_per_atom_in_ranges_from_the_fermi_level": {"−1.5 to 0 eV": 0.67, "−0.3 to 0 eV": 0.79, "0 to 0.3 eV": 1.01, "0 to 1.5 eV": 1.32}, "shares_at_the_fermi_level_percent": {"Ti 3d": 67, "Pd 4d": 16, "Ru 4d": 3, "the rest": 14}, "states_at_the_fermi_level_per_eV_per_atom_of_its_element": {"Ti 3d": 1.06, "Ru 4d": 0.21, "Pd 4d": 0.32}}, "ground_state": {"method": "r²SCAN", "program": "our DFT code", "energy_above_hull_meV_per_atom": 45, "magnetic_order": "ferrimagnetic", "kind_of_order_is_decided_in_this_method": false}, "notes_on_the_results": {"notes": ["Within 1.5 eV of the Fermi level the density of states, per eV and atom and averaged over about 0.1 eV, is highest (1.67) at +1.05 eV. Within 1.5 eV of the Fermi level it is lowest (0.49) at −1.15 eV.", "The remaining notes are on the crystal's structure and ground state.", "The magnetic order is undecided, since the lowest states are too close to rank with confidence."]}, "run_times": {"this_property": ["Our DFT code, r²SCAN single point with density of states (10 atoms, 432 k-points, 1,936-point k-mesh for the density of states, spin-polarised): 77 s on 16 vCPUs (AMD EPYC)."]}}